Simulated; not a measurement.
{"material": "amorphous Ge₄₄In₁₁Se₂₇Te₁₈", "nominal_atomic_percent": {"Ge": 44.0, "In": 11.0, "Se": 27.0, "Te": 18.0}, "how_its_cells_were_made": "A learned potential (a NEP) cooled 6 melts of about 100 atoms (starting temperature 1200 K) at 0.7 K/ps, under 0.3 GPa, and another, PET-MAD, annealed them. VASP, in r²SCAN+rVV10 without spin, then relaxed each glass's atoms and volume at 0 K. The melts were cooled under a load, which was chosen to bring six trial glasses near their measured densities. So fast a quench leaves more disorder than a real glass has, and the composition may really crystallise or unmix.", "cell": "Number 5 of 6. One cell's values scatter about the glass's.", "atoms_in_the_cell": {"Ge": 44, "In": 10, "Se": 27, "Te": 18}, "structure": {"method": "A learned potential's quench, last relaxed in r²SCAN+rVV10 by our DFT code.", "cubic_cell_side_angstrom": 14.071, "positions_angstrom": {"Ge": [[6.15, 9.84, 8.47], [4.52, 2.13, 2.31], [0.33, 0.47, 9.77], [3.65, 8.52, 13.49], [0.16, 4.29, 12.04], [13.82, 12.41, 0.92], [10.84, 9.27, 10.13], [8.14, 1.75, 10.74], [3.94, 13.57, 5.22], [8.29, 11.56, 11.46], [11.85, 6.92, 11.92], [6.46, 13.59, 5.65], [5.72, 10.22, 4.46], [7.22, 3.57, 12.59], [5.54, 9.25, 2.23], [11.26, 10.06, 1.99], [5.83, 3.21, 4.1], [5.05, 6.54, 14.04], [8.73, 6.08, 4.98], [2.29, 5.67, 11.79], [4.78, 9.7, 11.76], [0.19, 10.87, 4.26], [6.55, 10.83, 13.05], [1.81, 0.15, 6.63], [9.5, 1.97, 5.63], [9.53, 4.24, 6.48], [5.12, 6.84, 2.39], [8.08, 11.36, 8.95], [2.45, 13.24, 13.61], [9.17, 6.14, 0.14], [3.76, 5.69, 9.65], [7.46, 1.45, 4.39], [11.99, 4.46, 6.62], [11.89, 13.33, 3.8], [10.3, 0.14, 7.18], [6.12, 13.34, 13.51], [6.35, 8.71, 6.3], [7.92, 13.53, 7.67], [12.73, 4.65, 4.17], [5.07, 8.08, 9.91], [6.29, 1.62, 0.47], [0.24, 1.82, 11.85], [6.4, 5.63, 4.14], [13.47, 2.77, 8.01]], "In": [[9.52, 2.84, 1.6], [11.91, 13.01, 10.37], [2.46, 10.3, 7.15], [13.87, 1.8, 1.45], [3.58, 11.72, 10.65], [6.1, 3.29, 8.18], [0.33, 7.2, 8.26], [12.38, 8.01, 5.27], [1.94, 5.06, 1.39], [1.61, 4.96, 5.16]], "Se": [[8.26, 4.64, 8.45], [3.54, 10.12, 1.21], [3.72, 4.57, 13.57], [4.96, 3.73, 10.45], [4.13, 13.89, 2.85], [0.94, 8.17, 5.8], [1.51, 7.63, 12.99], [0.24, 1.8, 5.83], [12.46, 4.97, 10.61], [9.8, 7.21, 10.41], [11.29, 12.59, 1.46], [2.3, 2.89, 2.84], [10.25, 10.62, 8.28], [0.25, 13.27, 3.34], [1.88, 1.59, 13.59], [4.41, 13.93, 11.93], [8.67, 8.18, 6.12], [7.72, 4.72, 1.68], [11.83, 6.73, 7.5], [2.81, 6.91, 2.96], [8.36, 13.84, 12.35], [6.53, 0.76, 9.17], [3.47, 11.11, 4.73], [4.61, 11.74, 8.18], [8.03, 0.7, 2.11], [7.41, 11.86, 4.28], [2.67, 8.72, 9.22]], "Te": [[11.38, 2.26, 3.69], [13.94, 9.73, 1.58], [7.8, 9.75, 1.01], [7.09, 6.59, 12.42], [0.98, 12.3, 11.49], [10.83, 6.47, 3.32], [12.25, 0.71, 12.95], [0.31, 12.11, 7.13], [13.4, 4.8, 0.46], [4.99, 6.51, 6.3], [1.43, 4.63, 8.33], [4.27, 2.79, 6.13], [13.4, 8.93, 10.35], [10.01, 3.68, 13.06], [10.47, 1.58, 9.44], [10.57, 10.69, 12.33], [11.45, 10.62, 4.77], [2.76, 1.0, 8.88]]}}, "density": {"method": "The volume that VASP's r²SCAN+rVV10 gave after the learned potential's quench.", "known_error": "It was about 4% under the measured density in 32 chalcogenide glasses and films.", "g_per_cm3": 5.23}, "thermal_conductivity": {"method": "Calculated by the harmonic theory of Allen and Feldman, in r²SCAN+rVV10 without spin, by our plane-wave PAW DFT code. That relaxed the cell's atoms again at its volume, to 0.003 eV/Å, and found its force constants by perturbation theory, at 300 eV and Γ. They were interpolated to 4×4×4 wavevectors. The long-ranged forces of the Born charges are left out in this cell, where the filled and empty levels at that k-point, which may be a defect's, lie within 0.5 eV, and the levels there are smeared by 0.05 eV. A mode's diffusivity sums its couplings to the others by the heat flux, and we gave that sum's delta function a Gaussian's standard deviation of 0.38 meV, which is four spacings of the lower half of the modes. The modes have Bose–Einstein statistics, and the structure is frozen at every temperature. Anharmonicity, the long free paths of sound waves, any electrons' heat and a film's interfaces are left out.", "known_error": "It usually reads low, and it failed its check on changes. For about 35 chalcogenide glasses and films at room temperature, it gave a median of about 0.75 of the measured value, and 0.6 to 1.15 for eight in ten. Most bulk selenides read about 0.7, as did Ge₂Sb₂Te₅, the best-measured film, while one laboratory's films and two Te-rich glasses mostly read high. It followed the changes among bulk Ge–Ga–Se glasses, but among like tellurides it did worse than assuming none. Other temperatures are unchecked, and many such glasses soften or crystallise below 600 K.", "at_300_k_w_per_m_k": 0.178, "along_x_y_and_z_at_300_k_w_per_m_k": [0.15, 0.194, 0.189], "by_temperature_w_per_m_k": {"100 K": 0.16, "150 K": 0.17, "200 K": 0.174, "250 K": 0.176, "300 K": 0.178, "400 K": 0.179, "500 K": 0.179, "600 K": 0.18}}, "run_times": ["r²SCAN+rVV10 relaxation, perturbation theory and Allen–Feldman sums in our DFT code (99 atoms): 884 s on 16 vCPUs (AMD EPYC)."]}